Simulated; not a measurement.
{"formula": "AlN", "space_group": "P6_3mc", "property": "relaxed structure and ground state", "method": {"name": "vdW-DF3-opt2", "program": "VASP 6.6.1", "in_general": "The crystal is relaxed with density functional theory in VASP, a plane-wave PAW code, using vdW-DF3-opt2, a nonlocal van der Waals functional, with spin. DFT starts from a learned potential's guess (PET-MAD or PET-OMat) where that lies near the starting structure, and from the starting structure too where the guess goes far. A few collinear magnetic orders are tried wherever a moment survives, and the relaxation keeps the starting symmetry unless such an order lowers it. All this is at 0 K, for perfectly ordered crystals, without zero-point energy, spin–orbit coupling or a Hubbard U. VASP gives the energies, forces and stresses, and our own optimiser moves the atoms and the cell, with the stress corrected for the finite cutoff."}, "structure": {"cell": {"a": 3.118, "c": 5}, "sites": [["Al", "2b", "1/3", "2/3", 0], ["N", "2b", "1/3", "2/3", 0.3814]], "relaxed_in": "vdW-DF3-opt2", "starting_structure": "a measured one from the Crystallography Open Database", "before_relaxation": {"space_group": "P6_3mc", "cell": {"a": 3.111, "c": 4.978}, "sites": [["Al", "2b", "1/3", "2/3", 0], ["N", "2b", "1/3", "2/3", 0.385]]}}, "values": {"volume_Å3_per_atom": 10.52, "density_g_per_cm3": 3.23, "formation_energy_eV_per_atom": -1.595, "band_gap_eV": 4.2, "least_direct_gap_eV": 4.2, "magnetic_order": "none"}, "measured": ["Measured at an unlisted temperature: a = 3.111 Å and c = 4.978 Å (Wyckoff, Crystal Structures, volume 1, 1963; COD 9008860). The relaxed volume is 0.9% larger. In the measured cell, the relaxed fractional coordinates put every atom within 0.01 Å of its measured place."], "notes_on_the_results": {"notes": ["Relaxed AlN: space group P6_3mc, 4 atoms in the primitive cell, 10.52 Å³ per atom, 3.23 g/cm³", "Neighbours: Al has 4 N (3 at 1.90 and 1 at 1.91 Å) [AlN₄ tetrahedron]. N has 4 Al (3 at 1.90 and 1 at 1.91 Å). The shortest Al–Al distance is 3.08 Å.", "Formation energy: −1.595 eV per atom, from fcc Al (space group Fm-3m) and N₂ molecules.", "Magnetism: no moments survive from a start with parallel spins.", "Band gap (vdW-DF3-opt2): 4.20 eV, direct, at Γ."]}, "run_times": {"this_calculation": ["VASP, vdW-DF3-opt2 single point, 2 runs (4 atoms): 19 s (600 k-points) and 3.0 min (144 k-points, spin-polarised, light settings) on 16 vCPUs.", "The learned potential PET-OMat, finite-difference Hessian to precondition DFT's relaxation (4 atoms): 11 s on 4 vCPUs (AMD EPYC).", "VASP, vdW-DF3-opt2 relaxation (4 atoms, 144 k-points, 3 steps): 19 s on 16 vCPUs (AMD EPYC).", "VASP, vdW-DF3-opt2 single point with band energies (4 atoms, 320 k-points, bands at 128 k-points): 18 s on 16 vCPUs (AMD EPYC).", "Together these used 63 vCPU-minutes."]}}